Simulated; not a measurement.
{"formula": "BaMn2Ga9", "space_group": "P6/mmm", "property": "magnetic moments under pressure", "method": {"name": "r²SCAN, from cells of slightly less and more volume with the shape and atoms relaxed, at 0 K", "program": "dft", "known_error": "In our tests of r²SCAN on three strongly magnetic metals, the net moment's fall with pressure was within 12% of the measured one in two of them, but three times too small in YFe₂, and in 29 crystals whose d ln m/d ln V was 1 or more, another meta-GGA found no magnetic order in half, and typically differed by a factor of two in the rest."}, "notes": ["The remaining notes are on the crystal's structure and ground state.", "r²SCAN can give a metal moments that are too large, or that the real one lacks, and can choose the wrong order."], "structure": {"cell": {"a": 8.14, "c": 3.932}, "sites": [["Ba", "1a", 0, 0, 0], ["Mn", "2c", "1/3", "2/3", 0], ["Ga", "3f", 0.5, 0, 0], ["Ga", "6m", 0.2098, 0.4196, 0.5]], "relaxed_in": "r²SCAN", "starting_structure": "a calculated one, made by putting other elements into a structure from the Materials Project or the Crystallography Open Database and relaxing it with the learned potential PET-OMat"}, "values": {"log_moment_slope_with_log_volume": 1.64, "hydrostatic_bulk_modulus_GPa": 59.1}, "ground_state": {"method": "r²SCAN", "program": "dft", "energy_above_hull_meV_per_atom": 86, "magnetic_order": "antiferromagnetic"}, "notes_on_the_results": {"notes": ["With 2% less and more volume (steps of 0.02 in ln V), and the shape and atoms relaxed, in the same magnetic order, the pressure changes by +1.24 and −1.12 GPa, which is a bulk modulus of 59.1 GPa. Each 1% of volume changes a by 0.29% and c by 0.42%.", "The integral of the spin density's size, which is 0.57 μB per atom, changes by −3.36% when squeezed and by +3.22% when stretched, so d ln m/d ln V is 1.64."]}, "run_times": {"this_property": ["r²SCAN relaxation in a fixed cell, 5 runs (12 atoms, 468 k-points, spin-polarised): from 23 s (1 step) to 40 s (3 steps) on 16 vCPUs (AMD EPYC), summing to 2.3 min."]}}